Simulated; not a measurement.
{"formula": "MnPdO4", "space_group": "C2/m", "property": "refractive index and optical absorption", "method": {"name": "r²SCAN+U+rVV10 by independent particles, moved to HSE06's gap, without excitons, local fields, phonons or spin–orbit coupling", "program": "dft", "known_error": "We have no test on magnets, and in our tests on 54 other crystals with direct gaps over 1.2 eV, it missed the refractive index measured below the gap by 3% on average."}, "notes": ["In a magnet one shift for all transitions is crude, and those within an ion's own shell, which colour many such crystals, are missing. Local fields would lower the index and the absorption most for light polarised perpendicular to its layers. In our tests on four layered semiconductors, that index less the one within the layers was 0.2 to 0.6 too high, so a large birefringence may be half the real one, and a small one many times too small or of the wrong sign.", "The onsets share the error of HSE06's gap. In our tests on 44 magnetic insulators of 3d metals, HSE06 missed the measured gap, mostly an edge of absorption, by 0.7 eV on average, and was usually too wide.", "The remaining notes are on the crystal's structure and ground state.", "In our tests on oxides, the gap in r²SCAN with a U missed measured ones by 0.5 eV on average, and was about as often too wide as too narrow.", "r²SCAN+U+rVV10 can choose the wrong magnetic order, or give one to a crystal that really has none."], "structure": {"cell": {"a": 10.031, "b": 2.944, "c": 5.13, "beta": 120.54}, "sites": [["Mn", "2a", 0, 0, 0], ["Pd", "2d", 0, 0.5, 0.5], ["O", "4i", 0.1129, 0, 0.7926], ["O", "4i", 0.3896, 0, 0.7354]], "relaxed_in": "r²SCAN+U+rVV10 (U = 1.7 eV on Mn)", "starting_structure": "a calculated one from the Alexandria database"}, "values": {"refractive_index_at_long_wavelengths": 2.71, "electronic_permittivity": 7.32, "refractive_index_at_589_nm": 2.92, "refractive_index_at_589_nm_by_polarisation": {"perpendicular to the bc plane": 2.42, "along b": 3.09, "along c": 3.18}, "birefringence_at_long_wavelengths": 0.646, "birefringence_at_589_nm": 0.759, "abbe_number": 10, "onset_of_direct_absorption_at_1_per_μm_eV": 3.21, "onset_above_band_gap_eV": 0.44, "onset_of_direct_absorption_at_10_per_μm_eV": 3.38, "direct_absorption_at_589_nm_per_μm": 0, "efficiency_of_an_ideal_solar_cell_0.5_μm_thick_by_direct_absorption_percent": 3.0}, "ground_state": {"method": "r²SCAN+U+rVV10", "program": "dft", "energy_above_hull_meV_per_atom": 76, "magnetic_order": "antiferromagnetic"}, "notes_on_the_results": {"notes": ["Every transition is moved up by 1.24 eV, which makes the least direct gap 2.86 eV, as in HSE06. The band gap in HSE06 is 2.77 eV, and without phonons nothing is absorbed between the two.", "The transition across r²SCAN+U+rVV10's least direct gap is forbidden or nearly so: its Kane energy 2|p|²/m is under 0.01 eV. The first transition at that point whose mean Kane energy is 1 eV or more lies 1.03 eV higher.", "Direct absorption that is under 1 per μm, but can still matter in a thick piece, begins at the least direct gap of 2.86 eV.", "The polarisations' onsets lie close together: their spread, from where one reaches 1 per μm to where all do, is 0.07 eV.", "Up to 10 eV, the mean ε₂, smoothed, has peaks of 14 at 4.5 eV and 13 at 5.2 eV.", "Sunlight (AM1.5G) offers 3.3 mA/cm² above the band gap of 2.77 eV, of which a film 500 nm thick on a mirror, with no reflection at its front, absorbs 1.3 by direct transitions. With only the radiative loss of a perfect absorber with that gap, a film's efficiency would be 3.0%."]}, "run_times": {"this_property": ["HSE06 single point with band energies (12 atoms, 54 k-points, bands at 5 k-points, spin-polarised): 42 s on 16 vCPUs (AMD EPYC).", "r²SCAN+U+rVV10 single point with independent-particle optics, 2 runs (12 atoms, 384 k-points, spin-polarised): 48 s (1 k-point for the optics, 37 empty bands) and 6.2 min (52 empty bands) on 16 vCPUs (AMD EPYC).", "Together these used 2.0 vCPU-hours."]}}